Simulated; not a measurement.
{"formula": "ErH3", "space_group": "P-3c1", "property": "Bader charges", "method": {"name": "r²SCAN, with Bader's analysis of the density", "program": "our DFT code", "known_error": "In our tests on ten compounds of lanthanides with 4f in the core, our DFT code's charge on the lanthanide was 0.03 to 0.08 e higher than VASP's, and no other element's differed by more."}, "notes": ["A Bader charge is not an oxidation state: in a salt it's usually smaller, and in an alloy it also counts how the atoms share the space.", "Our own script averages the atoms' charges, and gives any maximum of the density on a bond between two like atoms of a non-metal or metalloid to those atoms.", "Electrons between the atoms, as in an electride, count as an atom's unless the density has a maximum there.", "The remaining notes are on the crystal's structure and ground state.", "Er is calculated as trivalent, with its 4f electrons held in the core, so their moment and levels are left out. Its PAW file is pslibrary's, regenerated with an added f projector that was set by agreement with VASP."], "caution": "The crystal's structure or ground state is in some doubt; see the notes after the results.", "structure": {"cell": {"a": 6.219, "c": 6.497}, "sites": [["Er", "6f", 0.3375, 0, 0.25], ["H", "2a", 0, 0, 0.25], ["H", "4d", "1/3", "2/3", 0.1876], ["H", "12g", 0.0321, 0.3529, 0.9095]], "relaxed_in": "r²SCAN", "starting_structure": "a calculated one from the Materials Project"}, "values": {"mean_charges_e": {"Er": 1.9, "H": -0.63}, "mean_basin_volumes_Å3": {"Er": 13.9, "H": 7.5}}, "ground_state": {"method": "r²SCAN", "program": "our DFT code", "energy_above_hull_meV_per_atom": 0, "magnetic_order_without_4f_moments": "none"}, "notes_on_the_results": {"notes": ["The remaining notes are on the crystal's structure and ground state.", "The ground state's bands, in r²SCAN, touch or overlap only slightly, and that functional can close a real gap."]}, "run_times": {"this_property": ["Our DFT code, r²SCAN single point with Bader charges (24 atoms, 180 k-points): 17 s on 4 vCPUs (AMD EPYC)."]}}